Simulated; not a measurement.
{"formula": "Ti6RhAu", "space_group": "Pm-3", "property": "magnetic moments under pressure", "method": {"name": "r²SCAN, from cells of slightly less and more volume with the shape and atoms relaxed, at 0 K", "program": "dft", "known_error": "In our tests of r²SCAN on three strongly magnetic metals, the net moment's fall with pressure was within 12% of the measured one in two of them, but three times too small in YFe₂, and in 29 crystals whose d ln m/d ln V was 1 or more, another meta-GGA found no magnetic order in half, and typically differed by a factor of two in the rest."}, "notes": ["The values leave out spin–orbit coupling."], "caution": "Some of these results are doubtful; see the notes after them.", "structure": {"cell": {"a": 5.056}, "sites": [["Ti", "6f", 0.247, 0, 0.5], ["Rh", "1a", 0, 0, 0], ["Au", "1b", 0.5, 0.5, 0.5]], "relaxed_in": "r²SCAN", "starting_structure": "a calculated one from the Alexandria database"}, "values": {"log_moment_slope_with_log_volume": 1.82, "hydrostatic_bulk_modulus_GPa": 150}, "ground_state": {"method": "r²SCAN", "program": "dft", "energy_above_hull_meV_per_atom": 35, "magnetic_order": "ferrimagnetic", "kind_of_order_is_decided_in_this_method": false}, "notes_on_the_results": {"notes": ["With 2% less and more volume (steps of 0.02 in ln V), and the shape and atoms relaxed, in the same magnetic order, the pressure changes by +3.12 and −2.87 GPa, which is a bulk modulus of 150 GPa.", "The integral of the spin density's size, which is 0.41 μB per atom, changes by −3.68% when squeezed and by +3.61% when stretched, so d ln m/d ln V is 1.82. The net moment changes by −0.033 and +0.030 μB per formula unit.", "Its elastic constants didn't settle whether the structure is mechanically stable, and these results are for it with its symmetry kept.", "The remaining notes are on the crystal's structure and ground state.", "The magnetic order is undecided, since the lowest states are too close to rank with confidence. DFT often gives a metal weak moments that the real one lacks, so this one's may not be real."]}, "run_times": {"this_property": ["r²SCAN relaxation in a fixed cell, 6 runs (8 atoms, 686 k-points, spin-polarised): from 22 s to 61 s (both of those: 3 steps) on 16 vCPUs, summing to 3.4 min."]}}